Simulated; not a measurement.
{"formula": "TaFe2Pd", "space_group": "P4/mmm", "property": "electric field gradients and quadrupole couplings", "method": {"name": "r²SCAN", "program": "our DFT code", "known_error": "In our tests on 74 crystals, none a known magnet or with a U, 83 quadrupole couplings lay typically 10% from the measured ones, but small ones can be far off, and in four salts with nearly degenerate d orbitals Fe's Mössbauer splittings were mostly 1.6 to 3 times too large."}, "notes": ["The gradients are for atoms at rest. Vzz is the tensor's principal value of largest size. A coupling is the size of eQVzz/h, for the isotope's tabulated quadrupole moment Q (Stone, IAEA, INDC(NDS)-0833, 2021).", "Spin–orbit coupling is left out, which can move the gradients at and beside Ta. In our tests it moved some heavy elements' by next to nothing, and Bi's in Bi₂Se₃ by over half.", "The gradient at Pd is what is left of large parts that cancel. In our repeats of gradients over 0.3 × 10²¹ V/m² that passed our other checks, our DFT code's and VASP's sizes differed by over a quarter at 3 of 36 sites of Pd and 12 of 55 of Pt.", "The gradients are those of the magnetic state, whose order, uneven filling of the orbitals or slight distortion can give a site a gradient or an asymmetry that the structure's symmetry forbids. Where it makes a site's atoms differ, the largest is given. An NQR line leaves out the hyperfine field of that order, which would split it.", "The remaining notes are on the crystal's structure and ground state.", "r²SCAN puts the magnetic metals Cr, Fe and Co too low in energy beside many of their compounds, so one that has been made can seem unstable, most of all where that element is among its competing phases.", "The magnetic orders were compared without spin–orbit coupling, which is strong on Ta, and can change which is lowest.", "r²SCAN can give a metal moments that are too large, or that the real one lacks, and can choose the wrong order."], "caution": "Some of these results are doubtful; see the notes after them.", "values": {"sites": {"Ta": {"Vzz_1e21_V_per_m2": 0.22, "asymmetry": 0.0, "isotope": "181Ta", "quadrupole_coupling_size_MHz": 17.0, "highest_NQR_line_MHz": 3.65}, "Fe": {"Vzz_1e21_V_per_m2": -2.2, "asymmetry": 0.56}, "Pd": {"Vzz_1e21_V_per_m2": -3.1, "asymmetry": 0.0, "Vzz_axis": "along c", "isotope": "105Pd", "quadrupole_coupling_size_MHz": 49.5, "highest_NQR_line_MHz": 14.9}}}, "structure": {"cell": {"a": 3.834, "c": 3.716}, "sites": [["Ta", "1a", 0, 0, 0], ["Fe", "2e", 0, 0.5, 0.5], ["Pd", "1c", 0.5, 0.5, 0]], "relaxed_in": "r²SCAN", "starting_structure": "a calculated one from the Alexandria database"}, "ground_state": {"method": "r²SCAN", "program": "our DFT code", "energy_above_hull_meV_per_atom": 176, "magnetic_order": "ferrimagnetic"}, "notes_on_the_results": {"notes": ["By Löwdin's projections, Pd's d orbitals hold 9.19 electrons, and dxy + dx²−y² − (dxz + dyz)/2 − dz² is −0.05, with z along the axis of Vzz. These counts move charge from anions to cations, so they compare only between sites with like neighbours, and to about 0.03 electron. A positive imbalance makes Vzz more positive, but uneven p orbitals, which aren't counted, often outweigh it.", "At Ta and Fe, a coarser mesh of k-points may change the gradient by up to a quarter, or by 0.04 × 10²¹ V/m² where it is small."]}, "run_times": {"this_property": ["Our DFT code, r²SCAN single point with electric field gradients, 2 runs (4 atoms, spin-polarised): 49 s (6,750 k-points) and 1.8 min (18,000 k-points) on 16 vCPUs (Intel Xeon).", "Our DFT code, r²SCAN single point (4 atoms, 3,744 k-points, spin-polarised): 1.8 min on 4 vCPUs (Intel Xeon).", "Together these used 48 vCPU-minutes."]}}